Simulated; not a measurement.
{"formula": "FeO2H", "space_group": "Cmcm", "property": "refractive index and optical absorption", "method": {"name": "r²SCAN+U by independent particles, moved to HSE06's gap, without excitons, local fields, phonons or spin–orbit coupling", "program": "dft", "known_error": "We have no test on magnets, and in our tests on 54 other crystals with direct gaps over 1.2 eV, it missed the refractive index measured below the gap by 3% on average."}, "notes": ["In a magnet one shift for all transitions is crude, and those within an ion's own shell, which colour many such crystals, are missing. Its magnetic order, with its orbitals, has less symmetry than the given structure, and so adds to any difference between polarisations. Domains, or warmth, would average that part out.", "The onsets share the error of HSE06's gap. In our tests on 44 magnetic insulators of 3d metals, HSE06 missed the measured gap, mostly an edge of absorption, by 0.7 eV on average, and was usually too wide.", "The remaining notes are on the crystal's structure and ground state.", "A real form can lie above another if it is made at high pressure or temperature. DFT can also misrank two forms, as r²SCAN puts rutile above anatase, and hcp Co above bcc.", "In our tests on oxides, the gap in r²SCAN with a U missed measured ones by 0.5 eV on average, and was about as often too wide as too narrow.", "r²SCAN+U can choose the wrong magnetic order, or give one to a crystal that really has none."], "caution": "Some of these results are doubtful; see the notes after them.", "values": {"refractive_index_at_long_wavelengths": 2.12, "electronic_permittivity": 4.48, "refractive_index_at_589_nm": 2.22, "refractive_index_at_589_nm_by_polarisation": {"along a": 2.12, "along b": 2.09, "along c": 2.43}, "birefringence_at_long_wavelengths": 0.271, "birefringence_at_589_nm": 0.344, "abbe_number": 14, "onset_of_direct_absorption_at_1_per_μm_eV": 3.47, "onset_above_band_gap_eV": 0.25, "onset_of_direct_absorption_at_10_per_μm_eV": 3.73, "direct_absorption_at_589_nm_per_μm": 0, "efficiency_of_an_ideal_solar_cell_0.5_μm_thick_by_direct_absorption_percent": 1.7}, "measured": ["Measured: refractive index 2.2 (lepidocrocite (γ), at 589 nm, single value).", "Measured: refractive index 2.2 (γ, lepidocrocite, at 589 nm, biaxial crystal).", "Measured: refractive index 2.2 (lepidocrocite (γ), at 589 nm, anisotropic crystal).", "Measured: size of the birefringence 0.57 (lepidocrocite, at 589 nm)."], "structure": {"cell": {"a": 3.066, "b": 11.876, "c": 3.866}, "sites": [["Fe", "4c", 0, 0.3275, 0.25], ["O", "4c", 0, 0.7073, 0.25], ["O", "4c", 0, 0.9389, 0.25], ["H", "4a", 0, 0, 0]], "relaxed_in": "r²SCAN+U (U = 2.5 eV on Fe)", "starting_structure": "a calculated one from the Materials Project"}, "ground_state": {"method": "r²SCAN+U", "program": "dft", "energy_above_hull_meV_per_atom": 60, "magnetic_order": "antiferromagnetic"}, "notes_on_the_results": {"notes": ["Every transition is moved up by 0.91 eV, which makes the least direct gap 3.25 eV, as in HSE06. The band gap in HSE06 is 3.22 eV, and without phonons nothing is absorbed between the two.", "The transition across r²SCAN+U's least direct gap is forbidden or nearly so: its Kane energy 2|p|²/m is under 0.01 eV. The first transition at that point whose mean Kane energy is 1 eV or more lies 2.23 eV higher.", "Some polarisation reaches 1 per μm at 3.29 eV, and at 3.67 eV all of them do, a spread of 0.38 eV. By axis, it is first reached at 3.29 eV along a, 3.62 eV along b and 3.45 eV along c. In between, the strongest absorption falls back to 1.5 per μm, at 3.47 eV.", "Up to 10 eV, the mean ε₂, smoothed by 0.1 eV, has peaks of 5.2 at 5.2 eV and 5.6 at 5.9 eV.", "The order of its spins splits polarisations that the given structure makes alike, so the spread of the onsets is unsure, and the birefringence may owe something to that order.", "The remaining notes are on the crystal's structure and ground state.", "The crystal lies 60 meV per atom above another structure of this formula, a measured one (COD 2211652) in space group Pnma."]}, "run_times": {"this_property": ["HSE06 single point with band energies (16 atoms, 60 k-points, bands at 5 k-points, spin-polarised): 30 s on 16 vCPUs (AMD EPYC).", "r²SCAN+U single point with independent-particle optics (16 atoms, 288 k-points, 144-point k-mesh for the optics, 115 bands, k·p interpolation between the k-points, spin-polarised): 44 s on 16 vCPUs (AMD EPYC).", "r²SCAN+U single point with independent-particle optics (16 atoms, 288 k-points, 1 k-point for the optics, 41 empty bands, spin-polarised): 21 s on 16 vCPUs (AMD EPYC).", "Together these used 25 vCPU-minutes."]}}